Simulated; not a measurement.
{"formula": "La2PtCu4Ge3", "space_group": "P-4m2", "property": "orbital make-up of the electronic states", "method": {"name": "r²SCAN, with Löwdin's projections of the states", "program": "our DFT code", "known_error": "In our tests on 61 crystals, our DFT code and VASP agreed within 0.05 eV on a centre and 1 point on a share nine times in ten, but another choice of orbitals often changes a share by 10 to 60% of itself, and typically moves a centre by 0.1 eV, or by 0.3 for an early metal's d and 0.7 for a metal's p."}, "notes": ["Our DFT code projects the states on free atoms' orbitals, made orthogonal by Löwdin's method, and our own script averages over energy, so counts and shares are approximate.", "A shell's centre is the mean energy of the middle 80% of its filled states, over all its element's atoms, and its marks are the means around their 10% and 90% points. Its count includes its share of the bonds, so a formally empty shell has one too.", "Energies are from the Fermi level, and states are counted down to −12 eV, or −17 for La 5d, Ge 4s and Ge 4p. A shell may have gaps between its marks, so its centre is a mean and needn't be a level. Weight in a distant band can pull a mark far out, and the centre too.", "Densities of states are of both spins, and are converged to about 5%, except beside narrow peaks and in dips. Those at the Fermi level are averaged over about 0.1 eV, so beside a steep edge they take in its tail.", "The rest of the states lies in shells that aren't named, such as most elements' outer s, or in no orbital, as between the atoms. Most metals' empty p shells aren't projected on, so their neighbours' counts and shares take in part of that weight.", "The d shell of La is wide enough to take in part of the neighbours' states, so its weight in the filled states and at the Fermi level can be too high.", "The f shell of La is empty in the free atom, so its count is mixed in from other states, and its weight in the filled states and at the Fermi level depends much on the projection.", "These states are calculated without spin–orbit coupling, which would split Pt 5d."], "values": {"filled_shells": {"La 5d": {"electrons_per_atom": 2.2, "centre_eV": -2.68, "lower_mark_eV": -7.6, "upper_mark_eV": -0.4}, "La 4f": {"electrons_per_atom": 0.2, "centre_eV": -1.92, "lower_mark_eV": -4.9, "upper_mark_eV": -0.2}, "Pt 5d": {"electrons_per_atom": 9.1, "centre_eV": -3.12, "lower_mark_eV": -4.8, "upper_mark_eV": -1.2}, "Cu 3d": {"electrons_per_atom": 9.7, "centre_eV": -3.24, "lower_mark_eV": -4.2, "upper_mark_eV": -2.0}, "Ge 4s": {"electrons_per_atom": 1.5, "centre_eV": -8.72, "lower_mark_eV": -9.9, "upper_mark_eV": -3.1}, "Ge 4p": {"electrons_per_atom": 3.2, "centre_eV": -2.89, "lower_mark_eV": -5.4, "upper_mark_eV": -0.5}}, "states_at_the_fermi_level_per_eV_per_atom": 0.4, "mean_states_per_eV_per_atom_in_ranges_from_the_fermi_level": {"−1.5 to 0 eV": 0.62, "−0.3 to 0 eV": 0.48, "0 to 0.3 eV": 0.33, "0 to 1.5 eV": 0.35}, "shares_at_the_fermi_level_percent": {"Ge 4p": 31, "La 5d": 30, "Cu 3d": 14, "Pt 5d": 8, "La 4f": 4, "Ge 4s": 2, "the rest": 10}, "states_at_the_fermi_level_per_eV_per_atom_of_its_element": {"La 5d": 0.6, "La 4f": 0.082, "Pt 5d": 0.33, "Cu 3d": 0.14, "Ge 4s": 0.033, "Ge 4p": 0.42}}, "structure": {"cell": {"a": 4.261, "c": 9.961}, "sites": [["La", "2g", 0, 0.5, 0.2503], ["Pt", "1a", 0, 0, 0], ["Cu", "1c", 0.5, 0.5, 0.5], ["Cu", "1d", 0, 0, 0.5], ["Cu", "2g", 0, 0.5, 0.867], ["Ge", "1b", 0.5, 0.5, 0], ["Ge", "2g", 0, 0.5, 0.6265]], "relaxed_in": "r²SCAN", "starting_structure": "a calculated one from the Alexandria database"}, "ground_state": {"method": "r²SCAN", "program": "our DFT code", "energy_above_hull_meV_per_atom": 84, "magnetic_order": "none"}, "notes_on_the_results": {"notes": ["Within 1.5 eV of the Fermi level the density of states, per eV and atom and averaged over about 0.1 eV, is highest (0.91) at −1.25 eV. Within 1.5 eV of the Fermi level it is lowest (0.24) at +1.40 eV."]}, "run_times": {"this_property": ["Our DFT code, r²SCAN single point with density of states (10 atoms, 256 k-points, 1,792-point k-mesh for the density of states): 38 s on 16 vCPUs (Intel Xeon)."]}}